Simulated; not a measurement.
{"formula": "CoTiTeO6", "space_group": "P-31c", "property": "Bader charges", "method": {"name": "r²SCAN+U (U = 2.3 eV on Co and 1.4 eV on Ti), with Bader's analysis of the density", "program": "our DFT code", "known_error": "In our tests on over 100 crystals, our DFT code's and VASP's mean charges of an element differed by 0.01 e in the median, and by about 0.3 e at most, in perchlorates, where our DFT code's match a calculation with all the electrons."}, "notes": ["A Bader charge is not an oxidation state: in a salt it's usually smaller, and in an alloy it also counts how the atoms share the space.", "Our own script averages the atoms' charges, and gives any maximum of the density on a bond between two like atoms of a non-metal or metalloid to those atoms.", "The values leave out spin–orbit coupling.", "The remaining notes are on the crystal's structure and ground state.", "In our tests on oxides, the gap in r²SCAN with a U missed measured ones by 0.5 eV on average, and was about as often too wide as too narrow.", "r²SCAN+U can choose the wrong magnetic order, or give one to a crystal that really has none."], "structure": {"cell": {"a": 5.093, "c": 8.925}, "sites": [["Co", "2b", 0, 0, 0], ["Ti", "2c", "1/3", "2/3", 0.25], ["Te", "2d", "2/3", "1/3", 0.25], ["O", "12i", 0.006, 0.358, 0.6333]], "relaxed_in": "r²SCAN+U (U = 2.3 eV on Co and 1.4 eV on Ti)", "starting_structure": "a calculated one from the Alexandria database"}, "values": {"mean_charges_e": {"Co": 1.51, "Ti": 2.39, "Te": 3.43, "O": -1.22}, "mean_basin_volumes_Å3": {"Co": 9.8, "Ti": 6.8, "Te": 8.4, "O": 12.5}}, "ground_state": {"method": "r²SCAN+U", "program": "our DFT code", "energy_above_hull_meV_per_atom": 51, "magnetic_order": "antiferromagnetic"}, "run_times": {"this_property": ["Our DFT code, r²SCAN+U single point with Bader charges (18 atoms, 320 k-points, spin-polarised): 31 s on 16 vCPUs (AMD EPYC)."]}}